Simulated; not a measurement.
{"formula": "Zn2P2O7", "space_group": "C2/m", "property": "phonon spectrum", "method": {"name": "harmonic phonons by finite displacements in r²SCAN", "program": "Our DFT code for the forces and phonopy 4.13 for the dynamical matrices, with our own scripts for the force constants, their interpolation and the sums", "known_error": "In our tests of r²SCAN, 11 of 136 crystals with a measured structure had an imaginary mode, and in 7 crystals whose lowest mode was at 20i to 73i cm⁻¹, VASP's lay within 9 cm⁻¹ of it. Those tests had phonopy's usual interpolation, and not this one, which hasn't been tested against measurement. It's least sure for the softest sound waves, which it can make too stiff or too soft, above all in layers, chains or molecules."}, "notes": ["The force constants are from frozen waves at 9 distinct wavevectors, on a superlattice that is at least 10 Å across.", "The LO–TO splitting is from Born charges and ε∞ found by perturbation theory in our DFT code with r²SCAN.", "The optical frequencies at Γ are without the shift of the longitudinal modes.", "The zone's boundary is listed only where a wave doubles the cell.", "A negative frequency is an imaginary one.", "Wavevectors q are in the reciprocal axes of the conventional cell. After ≡ comes the shortest equivalent one.", "The remaining notes are on the crystal's structure and ground state.", "A real form can lie above another if it is made at high pressure or temperature. DFT can also misrank two forms, as r²SCAN puts rutile above anatase, and hcp Co above bcc.", "The gap in r²SCAN is typically 20 to 30% too narrow, by our tests."], "caution": "Some of these results are doubtful; see the notes after them.", "values": {"has_imaginary_modes": true, "most_imaginary_frequency_cm-1": -59, "most_imaginary_at": "q = (0, 0, 1/2)", "highest_frequency_cm-1": 1223, "optical_frequencies_at_gamma_cm-1": [78, 81, 81, 140, 150, 181, 203, 205, 257, 307, 317, 357, 381, 387, 404, 414, 473, 508, 519, 529, 559, 574, 718, 931, 1050, 1063, 1067, 1088, 1109, 1121], "highest_longitudinal_frequency_at_gamma_cm-1": 1220, "frequencies_at_zone_boundary_cm-1": {"q = (0, 0, 1/2)": [-59, 84, 119, 124, 135, 141, 145, 193, 200, 224, 235, 239, 255, 269, 326, 358, 390, 408, 432, 455, 517, 522, 552, 565, 574, 721, 971, 1028, 1044, 1081, 1090, 1115, 1223], "q = (1, 0, 1/2) ≡ (0, 1, 1/2)": [-33, 58, 106, 116, 119, 126, 142, 165, 168, 172, 212, 269, 305, 338, 346, 358, 396, 402, 412, 428, 513, 520, 553, 553, 579, 728, 955, 1023, 1074, 1095, 1097, 1136, 1144], "q = (1/2, 1/2, 1/2)": [-28, 75, 77, 108, 132, 134, 164, 183, 198, 218, 220, 264, 280, 304, 332, 354, 385, 410, 412, 422, 515, 547, 561, 576, 588, 710, 946, 1036, 1053, 1090, 1111, 1141, 1161], "q = (1/2, 1/2, 0)": [8, 60, 85, 92, 121, 144, 182, 183, 187, 210, 229, 239, 263, 306, 341, 352, 400, 410, 438, 448, 513, 516, 562, 588, 597, 708, 961, 1040, 1067, 1087, 1109, 1111, 1189], "q = (1, 0, 0) ≡ (0, 1, 0)": [45, 47, 102, 114, 143, 153, 158, 167, 207, 226, 227, 245, 257, 270, 332, 376, 398, 412, 424, 452, 506, 520, 531, 550, 603, 728, 960, 1039, 1050, 1054, 1108, 1132, 1187]}, "dispersion_cm-1": {"(ζ, 0, 0)": {"ζ = 0": [0, 0, 0, 78, 81, 104, 150, 164, 181, 203, 205, 272, 307, 317, 357, 381, 387, 404, 422, 473, 509, 529, 559, 574, 618, 718, 967, 1050, 1067, 1088, 1090, 1109, 1196], "ζ = 5/12*": [-27, 58, 90, 99, 110, 137, 151, 169, 186, 204, 220, 253, 292, 296, 354, 361, 395, 403, 439, 452, 512, 518, 560, 585, 608, 715, 973, 1042, 1063, 1075, 1094, 1137, 1184], "ζ = 1/2*": [-22, 59, 96, 103, 114, 152, 152, 178, 183, 209, 222, 247, 286, 292, 348, 357, 399, 405, 441, 446, 512, 516, 559, 589, 598, 716, 973, 1040, 1062, 1071, 1095, 1146, 1178], "ζ = 1": [45, 47, 102, 114, 143, 153, 158, 167, 207, 226, 227, 245, 257, 270, 332, 376, 398, 412, 424, 452, 506, 520, 531, 550, 603, 728, 960, 1039, 1050, 1054, 1108, 1132, 1187]}, "(0, ζ, 0)": {"ζ = 0": [0, 0, 0, 81, 81, 89, 140, 150, 181, 205, 227, 257, 307, 355, 357, 381, 387, 404, 414, 478, 508, 519, 529, 559, 598, 718, 931, 1050, 1063, 1088, 1109, 1121, 1195], "ζ = 5/12*": [-14, 58, 87, 92, 102, 130, 137, 172, 175, 197, 235, 244, 288, 334, 350, 375, 390, 404, 416, 471, 506, 525, 526, 557, 599, 723, 940, 1046, 1057, 1091, 1094, 1126, 1193], "ζ = 1/2*": [-11, 61, 91, 96, 112, 138, 149, 171, 180, 196, 238, 239, 281, 323, 347, 375, 392, 404, 418, 468, 505, 525, 527, 556, 600, 725, 943, 1044, 1055, 1084, 1097, 1127, 1193], "ζ = 1": [45, 47, 102, 114, 143, 153, 158, 167, 207, 226, 227, 245, 257, 270, 332, 376, 398, 412, 424, 452, 506, 520, 531, 550, 603, 728, 960, 1039, 1050, 1054, 1108, 1132, 1187]}, "(0, 0, ζ)": {"ζ = 0": [0, 0, 0, 78, 81, 118, 141, 150, 181, 203, 205, 307, 317, 329, 357, 381, 387, 404, 414, 473, 519, 525, 529, 559, 574, 718, 932, 1050, 1067, 1088, 1109, 1111, 1215], "ζ = 1/4": [-29, 64, 83, 103, 122, 128, 145, 155, 189, 196, 228, 273, 279, 312, 348, 372, 395, 403, 413, 469, 516, 526, 539, 559, 576, 719, 948, 1039, 1068, 1072, 1102, 1113, 1219], "ζ = 1/2": [-59, 84, 119, 124, 135, 141, 145, 193, 200, 224, 235, 239, 255, 269, 326, 358, 390, 408, 432, 455, 517, 522, 552, 565, 574, 721, 971, 1028, 1044, 1081, 1090, 1115, 1223]}}, "density_of_states": {"bin_width_cm-1": 100, "percent_of_modes": [9, 18, 12, 12, 8, 15, 0, 3, 0, 3, 10, 8, 0], "percent_imaginary": 0.8}, "mean_frequency_cm-1": null, "zero_point_energy_meV_per_atom": null, "vibrational_entropy_J_per_K_mol_atoms": null, "isochoric_heat_capacity_J_per_K_mol_atoms": null}, "structure": {"cell": {"a": 6.564, "b": 8.264, "c": 4.512, "beta": 104.86}, "sites": [["Zn", "4g", 0, 0.3094, 0], ["P", "4i", 0.2157, 0, 0.4071], ["O", "2c", 0, 0, 0.5], ["O", "4i", 0.382, 0, 0.7136], ["O", "8j", 0.2224, 0.153, 0.222]], "relaxed_in": "r²SCAN", "starting_structure": "a calculated one from the Materials Project"}, "ground_state": {"method": "r²SCAN", "program": "our DFT code", "energy_above_hull_meV_per_atom": 10, "magnetic_order": "none"}, "notes_on_the_results": {"notes": ["For the interpolation, each force constant, apart from the dipoles' part, which is summed by Ewald's method, is shared among its pair's periodic images, with weights that fall as the seventh power of their distance, and the shares are then adjusted to meet Born and Huang's conditions of rotational invariance and zero stress. That leaves the modes at the superlattice's own wavevectors as they were calculated.", "There are imaginary modes at 5 of the 9 wavevectors that were calculated. The lowest calculated mode is 59i cm⁻¹ at q = (0, 0, 1/2). It has 53% of its kinetic energy on O and 47% on Zn. O moves furthest. So the crystal would distort at 0 K, unless zero-point motion prevents it. Heat can make such a structure stable, which harmonic phonons can't show.", "The sums over the modes don't count as values, since they need every mode to be real. With every imaginary mode, which is 0.8% of all, taken as a real one of the same size, the sums over the zone give a mean frequency of 476 cm⁻¹, a zero-point energy of 88.6 meV per atom, and at 298 K an entropy of 18.6 and a heat capacity of 16.6 J/(K·mol of atoms). The lowest gap in the spectrum runs from 478 to 504 cm⁻¹.", "The dispersion's lines are in the reciprocal axes of the conventional cell, and run from Γ up to the wave that doubles the primitive cell. A point with * is interpolated, which is least sure for the lowest branches, and can make a real mode imaginary, or an imaginary one real. At ζ = 0 the longitudinal modes have their shift for that direction.", "The remaining notes are on the crystal's structure and ground state.", "The crystal lies 10 meV per atom above another structure of this formula, one from the Materials Project in space group Pbcm.", "Another structure of this formula, a measured one (COD 2310787) in space group C2/c, lies 7 meV per atom below the crystal."]}, "run_times": {"this_property": ["Our DFT code, r²SCAN single point, 23 runs (11 atoms, 128 k-points): 10 to 16 s each on 4 vCPUs (AMD EPYC), summing to 5.0 min.", "Our DFT code, r²SCAN single point, 104 runs: from 6 s (22 atoms, 64 k-points) to 22 s (44 atoms, 32 k-points) on 16 vCPUs (AMD EPYC), summing to 23 min.", "Our DFT code, r²SCAN DFPT permittivity and Born charges with their ground state (11 atoms, 80 k-points, further k-points of its own for the field's response): 9 s on 16 vCPUs (AMD EPYC).", "phonopy, phonon spectrum and thermal properties from given force constants (11 atoms): 4 s on 4 vCPUs (AMD EPYC).", "phonopy, phonon spectrum and thermal properties from given force constants (11 atoms): 24 s on 1 vCPU (Intel Xeon).", "phonopy, phonon density of states from given force constants (11 atoms): 9 s on 1 vCPU (Intel Xeon).", "phonopy, phonon dispersion from given force constants (11 atoms): 1 s on 1 vCPU (Intel Xeon).", "Together these used 6.4 vCPU-hours."]}}